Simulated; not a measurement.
{"series": "Guests making the same hops into vacancies of amorphous Ru₇₀Ta₃₀, in which only the guest changes", "guest": "Ga", "host": "amorphous Ru₇₀Ta₃₀", "what": "One Ga atom on a site of Ru, hopping into a vacancy of that site's element beside it. A real glass needn't diffuse by vacancies, which can close up, above all when it's warm.", "method": "Plane-wave PAW DFT in our DFT code, in neutral cells at the host's own lattice, with a Gaussian smearing of 0.1 eV and no vibrational terms. r²SCAN relaxed the atoms to about 0.025 eV/Å, and ran climbing-image elastic bands to 0.06, at the one k-point (¼, ¼, ¼) and without the program's default test that a top has only one unstable direction. Its energies are single points with a search for lower electronic states, on a shifted 2×2×2 mesh, with a smooth cutoff centred on 510 eV, and are extrapolated to no smearing. PBEsol and RPBE have the same structures, scaled to the host's volume in that functional, with no relaxation or search of their own, so a very low barrier can come out negative. They start from r²SCAN's state, or for a foreign guest from V to Ni afresh, with a moment on it.", "search": "The learned potential PET-MAD-S 1.6 tried 24 random vacancies, each with up to three of its nearest like atoms. 16 stayed open at both ends of a hop with a barrier, and each took its easiest such hop. r²SCAN ran 12 of them for the host's own atom, and these are among those that it confirmed. So they aren't a fair sample of all its sites, and probably favour that atom over a guest. A guest starts from that atom's band. The potential also relaxed three bowed paths for it, and r²SCAN ran the lowest that went another way, if that was about as low. Other neighbours' hops, and the vacancy's way back round the guest, weren't tried.", "definitions": "The substitution energy is that of exchanging a host atom for the guest, with both elements as reservoirs. It and the binding count from any lower state to which the host relaxed once its atom was put back (host_settled_by_eV). A vacancy's formation energy is against its own element too. The binding is positive where the guest makes the vacancy cheaper to form. The barrier is the path's top over its start. The activation over the host's own atom is the guest's barrier, less that atom's on the same hop and less the binding. An element's reference is its crystal, relaxed in each functional: orthorhombic (α) Ga; hexagonal close-packed Ru. A rate is (kT/h) exp(−barrier/kT), with that prefactor assumed, for a guest that is already at the start. It ignores the hop back, and so is no rate of diffusion. Neighbours lie within 0.45 Å of the sum of the two covalent radii. Charges and volumes are Bader's, and are null where the program warned of unstable basins at or beside the guest, and for Be, whose charges proved erratic. Moments are Hirshfeld's, and in a host that is otherwise no magnet a small one on the cell alone may be an artefact. atoms_near lists those within 3.6 Å of the guest, by their x, y and z from it in Å. band is at the one k-point, and gives each image's distance of the guest from its start in Å, and its energy in eV. Of the other bands, an unfinished one was usually stopped as too high, so its top is no saddle, and one to no well ends under 0.05 eV below its top. band's_warnings are the program's own codes. estimated_change_at_a_relaxed_volume_eV comes from the pressures and the bulk modulus, and isn't included in any value.", "lab_check": "This missed its check. In 14 cases in glasses of metals alone, changes between guests in the main method's mean activation over the host's own atom were set against those in measured activation energies of diffusion (Hahn et al., 1987; Dörner and Mehrer, 1991; Sharma et al., 1994; Faupel et al., 2003). They were off by a mean of 0.28 eV, or 99% of their measured size, and 3 of the 6 over 0.3 eV had the right sign. No barrier, binding, substitution energy or vacancy's energy was checked by itself.", "known_errors": "Sites differ, and one guest's barriers in one host scatter by a median 60% of their mean. A missed path leaves a barrier too high. Twice as many bowed paths from another seed moved 48 barriers by a mean of 0.000 eV (0.0% of their mean size). Going from the one k-point to the mesh moved 1309 barriers of voids and vacancies by a mean of 0.05 eV (5% of their mean size), and a 3×3×3 mesh then moved 16 voids' barriers by a mean of 0.02 eV (1% of their mean size). VASP's r²SCAN, on the same structures, differed from 23 barriers by a mean of 0.005 eV (0.5% of their mean size). The test of a top's order left 13 voids' barriers unchanged, 12 of them in metallic glasses. Three more, in trial cells of nitrides, gave no comparison, as the repeat found a lower start. No larger cell was tried.", "the_host": {"cells": "3 periodic cells with no surface, chosen from four or five for a low energy and no strong Bragg peak, though so small a cell can be partly ordered or demixed. Learned potentials quenched them from the melt (NEP89, under 1 GPa, at about 100 K/ps; PET-MAD-S 1.6 at about 60 K/ps). The learned PET-MAD-S 1.6 annealed each briefly and kept whichever of 460 or more local disturbances, swaps of unlike atoms among them, lowered it, and r²SCAN relaxed it to about zero stress. Such a glass can still settle further, and a deposited film can be more porous, less pure or crystalline.", "atoms_in_a_cell": {"Ru": 70, "Ta": 30}, "in_r²SCAN_without_spin": {"density_g_cm3": 13.65, "one_cell's_rough_bulk_modulus_GPa": 280, "states_at_the_Fermi_level_per_eV_and_atom": 0.82, "mean_Bader_charges_e": {"Ru": -0.55, "Ta": 1.28}}}, "over_the_hops": {"on_Ru_sites": {"substitution_energy_eV": {"count": 4, "mean": {"r²SCAN": -0.47, "PBEsol": -0.49, "RPBE": -0.34}, "r²SCAN's_range": [-0.57, -0.38], "r²SCAN's_standard_error": 0.04, "methods'_agreement_beyond_0.05_eV": {"on_each_member's_sign": {"agree": 4, "disagree": 0}, "on_each_pair's_order": {"agree": 2, "disagree": 0, "too_close_to_tell": 4}}}, "binding_to_the_vacancy_eV": {"count": 4, "mean": {"r²SCAN": 0.24, "PBEsol": 0.27, "RPBE": 0.26}, "r²SCAN's_range": [0.2, 0.29], "r²SCAN's_standard_error": 0.02, "methods'_agreement_beyond_0.05_eV": {"on_each_member's_sign": {"agree": 4, "disagree": 0}, "on_each_pair's_order": {"agree": 3, "disagree": 0, "too_close_to_tell": 3}}}, "barrier_eV": {"count": 4, "mean": {"r²SCAN": 0.21, "PBEsol": 0.15, "RPBE": 0.14}, "r²SCAN's_range": [0.07, 0.4], "r²SCAN's_standard_error": 0.07, "methods'_agreement_beyond_0.05_eV": {"on_each_member's_sign": {"agree": 3, "disagree": 0, "too_close_to_tell": 1}, "on_each_pair's_order": {"agree": 6, "disagree": 0}}}, "activation_over_the_host's_own_atom_eV": {"count": 4, "mean": {"r²SCAN": -0.51, "PBEsol": -0.51, "RPBE": -0.51}, "r²SCAN's_range": [-0.66, -0.23], "r²SCAN's_standard_error": 0.1, "methods'_agreement_beyond_0.05_eV": {"on_each_member's_sign": {"agree": 4, "disagree": 0}, "on_each_pair's_order": {"agree": 5, "disagree": 0, "too_close_to_tell": 1}}}}}, "hops": [{"hop": 1, "cell": 1, "between_sites_of": "Ru", "barrier_eV": {"r²SCAN": 0.13, "PBEsol": 0.09, "RPBE": 0.08}, "end_over_start_eV": {"r²SCAN": -1.11, "PBEsol": -1.09, "RPBE": -1.05}, "substitution_energy_eV": {"r²SCAN": -0.49, "PBEsol": -0.47, "RPBE": -0.34}, "binding_to_the_vacancy_eV": {"r²SCAN": 0.26, "PBEsol": 0.32, "RPBE": 0.29}, "activation_over_the_host's_own_atom_eV": {"r²SCAN": -0.23, "PBEsol": -0.35, "RPBE": -0.29}, "barrier_of_the_host's_own_atom_eV": {"r²SCAN": 0.1, "PBEsol": 0.12, "RPBE": 0.08}, "vacancy's_formation_energy_with_no_guest_eV": {"r²SCAN": 2.26, "PBEsol": 2.39, "RPBE": 2.13}, "log10_of_the_hop's_rate_per_s": {"100 °C": {"r²SCAN": 11.1, "PBEsol": 11.7, "RPBE": 11.8, "spread": 0.7}, "400 °C": {"r²SCAN": 12.2, "PBEsol": 12.5, "RPBE": 12.6, "spread": 0.4}}, "in_r²SCAN": {"with_no_vacancy": {"distance_from_the_site_Å": 0.1, "neighbours": {"Ru": {"count": 7, "shortest_Å": 2.47, "mean_Å": 2.66}, "Ta": {"count": 4, "shortest_Å": 2.69, "mean_Å": 2.87}}, "charge_e": 0.09, "volume_Å³": 12.6, "moment_μB": 0.0}, "at_the_start": {"neighbours": {"Ru": {"count": 5, "shortest_Å": 2.43, "mean_Å": 2.64}, "Ta": {"count": 5, "shortest_Å": 2.82, "mean_Å": 2.94}}, "charge_e": 0.01, "volume_Å³": 14.6, "moment_μB": 0.0, "atoms_near": "Ru 2.39 -0.35 0.25; Ru -1.67 1.46 1.01; Ru -2.47 -0.08 -0.97; Ru -0.70 1.99 -1.75; Ta -0.60 -0.96 -2.59; Ta 0.27 -2.82 -0.22; Ta 1.29 2.53 -0.25; Ru 1.97 0.72 -2.07; Ta -2.13 -1.45 1.51; Ta 1.72 1.30 2.35; Ru 1.83 -1.88 -1.95; Ru -0.77 0.64 3.36"}, "at_the_top": {"neighbours": {"Ru": {"count": 4, "shortest_Å": 2.39, "mean_Å": 2.66}, "Ta": {"count": 5, "shortest_Å": 2.77, "mean_Å": 2.98}}, "charge_e": 0.05, "volume_Å³": 15.2, "moment_μB": 0.0, "atoms_near": "Ru 2.32 -0.26 -0.51; Ru -1.81 1.56 0.25; Ta -2.23 -1.41 0.82; Ru -0.80 0.72 2.59; Ta 0.19 -2.71 -0.95; Ta 1.27 2.51 -0.95; Ta 1.93 1.42 1.76; Ru -2.52 0.00 -1.66; Ru -0.72 2.05 -2.46; Ta -0.55 -0.76 -3.18; Ru 1.93 0.75 -2.79"}, "moving_most_across_the_top": "the guest", "at_the_end": {"neighbours": {"Ru": {"count": 7, "shortest_Å": 2.54, "mean_Å": 2.66}, "Ta": {"count": 4, "shortest_Å": 2.81, "mean_Å": 2.91}}, "charge_e": 0.09, "volume_Å³": 13.5, "moment_μB": 0.0}, "jump_Å": 2.38, "neighbours_left_behind": 6, "other_atoms_that_moved_over_1_Å": [], "band": [[0.0, 0.0], [0.2, 0.02], [0.7, 0.1], [1.3, -0.1], [1.9, -0.7], [2.4, -1.16], [2.4, -1.19]], "moved_with_spin": false, "rise_in_the_cell's_pressure_from_start_to_top_GPa": -0.02, "estimated_change_at_a_relaxed_volume_eV": {"barrier": 0.0}}}, {"hop": 2, "cell": 1, "between_sites_of": "Ru", "barrier_eV": {"r²SCAN": 0.4, "PBEsol": 0.31, "RPBE": 0.31}, "end_over_start_eV": {"r²SCAN": -0.03, "PBEsol": -0.08, "RPBE": 0.0}, "substitution_energy_eV": {"r²SCAN": -0.38, "PBEsol": -0.41, "RPBE": -0.29}, "binding_to_the_vacancy_eV": {"r²SCAN": 0.2, "PBEsol": 0.2, "RPBE": 0.2}, "activation_over_the_host's_own_atom_eV": {"r²SCAN": -0.53, "PBEsol": -0.47, "RPBE": -0.5}, "barrier_of_the_host's_own_atom_eV": {"r²SCAN": 0.73, "PBEsol": 0.59, "RPBE": 0.6}, "vacancy's_formation_energy_with_no_guest_eV": {"r²SCAN": 1.23, "PBEsol": 1.34, "RPBE": 1.17}, "log10_of_the_hop's_rate_per_s": {"100 °C": {"r²SCAN": 7.5, "PBEsol": 8.7, "RPBE": 8.7, "spread": 1.2}, "400 °C": {"r²SCAN": 10.2, "PBEsol": 10.8, "RPBE": 10.8, "spread": 0.6}}, "in_r²SCAN": {"with_no_vacancy": {"distance_from_the_site_Å": 0.1, "neighbours": {"Ru": {"count": 8, "shortest_Å": 2.56, "mean_Å": 2.76}, "Ta": {"count": 3, "shortest_Å": 2.66, "mean_Å": 2.75}}, "charge_e": 0.12, "volume_Å³": 13.0, "moment_μB": 0.0}, "at_the_start": {"neighbours": {"Ru": {"count": 7, "shortest_Å": 2.62, "mean_Å": 2.79}, "Ta": {"count": 4, "shortest_Å": 2.68, "mean_Å": 2.92}}, "charge_e": 0.09, "volume_Å³": 14.4, "moment_μB": 0.0, "atoms_near": "Ru -1.11 1.82 1.51; Ru 1.97 -1.52 0.91; Ta -2.23 -0.94 -1.16; Ru 1.77 -1.10 -1.75; Ta 1.48 1.74 1.50; Ru -0.74 0.52 -2.67; Ru -2.25 -0.62 1.59; Ru 0.13 -2.76 -0.68; Ru 2.92 0.74 -0.33; Ta -0.39 -2.32 1.96; Ru 0.12 -0.09 3.16; Ta 1.48 1.64 -2.30"}, "at_the_top": {"neighbours": {"Ru": {"count": 4, "shortest_Å": 2.48, "mean_Å": 2.7}, "Ta": {"count": 4, "shortest_Å": 2.75, "mean_Å": 2.87}}, "charge_e": 0.14, "volume_Å³": 15.3, "moment_μB": 0.0, "atoms_near": "Ru -0.60 0.94 2.22; Ru -0.24 -0.42 -2.44; Ta 1.96 0.46 1.88; Ta -1.65 -2.00 -0.95; Ru -2.73 0.48 0.78; Ta -2.22 1.30 -1.47; Ru -1.63 -1.62 1.87; Ta 2.00 0.72 -2.11; Ru 2.13 -1.93 -1.46; Ru -1.68 2.96 0.78; Ru 0.04 3.38 -0.95; Ru 3.52 -0.13 -0.17; Ru 0.82 3.08 1.64"}, "moving_most_across_the_top": "the guest", "at_the_end": {"neighbours": {"Ru": {"count": 7, "shortest_Å": 2.52, "mean_Å": 2.74}, "Ta": {"count": 4, "shortest_Å": 2.75, "mean_Å": 2.91}}, "charge_e": 0.11, "volume_Å³": 14.0, "moment_μB": 0.0}, "jump_Å": 2.12, "neighbours_left_behind": 6, "other_atoms_that_moved_over_1_Å": [], "band": [[0.0, 0.0], [0.1, 0.04], [0.1, 0.14], [0.3, 0.19], [0.8, 0.34], [1.1, 0.37], [1.4, 0.32], [1.8, 0.14], [2.0, -0.02], [2.1, -0.08], [2.1, -0.09]], "moved_with_spin": false, "rise_in_the_cell's_pressure_from_start_to_top_GPa": 0.18, "estimated_change_at_a_relaxed_volume_eV": {"barrier": 0.01}}}, {"hop": 3, "cell": 2, "between_sites_of": "Ru", "barrier_eV": {"r²SCAN": 0.25, "PBEsol": 0.19, "RPBE": 0.17}, "end_over_start_eV": {"r²SCAN": -0.64, "PBEsol": -0.72, "RPBE": -0.65}, "substitution_energy_eV": {"r²SCAN": -0.45, "PBEsol": -0.52, "RPBE": -0.34}, "binding_to_the_vacancy_eV": {"r²SCAN": 0.21, "PBEsol": 0.23, "RPBE": 0.23}, "activation_over_the_host's_own_atom_eV": {"r²SCAN": -0.66, "PBEsol": -0.59, "RPBE": -0.64}, "barrier_of_the_host's_own_atom_eV": {"r²SCAN": 0.7, "PBEsol": 0.56, "RPBE": 0.57}, "vacancy's_formation_energy_with_no_guest_eV": {"r²SCAN": 2.41, "PBEsol": 2.62, "RPBE": 2.3}, "log10_of_the_hop's_rate_per_s": {"100 °C": {"r²SCAN": 9.5, "PBEsol": 10.3, "RPBE": 10.7, "spread": 1.2}, "400 °C": {"r²SCAN": 11.3, "PBEsol": 11.7, "RPBE": 11.9, "spread": 0.6}}, "in_r²SCAN": {"with_no_vacancy": {"distance_from_the_site_Å": 0.1, "neighbours": {"Ru": {"count": 8, "shortest_Å": 2.48, "mean_Å": 2.58}, "Ta": {"count": 3, "shortest_Å": 2.72, "mean_Å": 3.05}}, "charge_e": 0.21, "volume_Å³": 11.7, "moment_μB": 0.0}, "at_the_start": {"neighbours": {"Ru": {"count": 7, "shortest_Å": 2.49, "mean_Å": 2.63}, "Ta": {"count": 3, "shortest_Å": 2.73, "mean_Å": 3.02}}, "charge_e": 0.2, "volume_Å³": 13.1, "moment_μB": 0.0, "atoms_near": "Ru -1.02 -1.80 -1.39; Ru -1.58 -0.51 1.88; Ru 1.18 -0.52 -2.23; Ru 1.14 -1.23 1.98; Ru -0.43 2.09 1.47; Ru 2.69 -0.11 -0.04; Ta 1.31 2.20 -0.95; Ru 1.52 -2.53 -0.38; Ta -1.20 0.96 -2.59; Ru -1.16 2.93 -0.86; Ta -0.83 -3.10 0.90; Ta 2.23 1.45 2.16"}, "at_the_top": {"neighbours": {"Ru": {"count": 6, "shortest_Å": 2.45, "mean_Å": 2.67}, "Ta": {"count": 2, "shortest_Å": 2.69, "mean_Å": 2.8}}, "charge_e": 0.22, "volume_Å³": 13.8, "moment_μB": 0.0, "atoms_near": "Ru 0.03 -2.12 -1.22; Ru -0.62 -0.84 2.24; Ru 0.57 1.81 1.68; Ru -0.21 2.55 -0.73; Ta -0.24 0.57 -2.62; Ru -2.05 1.80 0.95; Ta 2.22 1.74 -0.73; Ru 2.12 -0.83 -1.97; Ru 1.95 -1.51 1.98; Ru -2.19 -2.39 0.59; Ta -2.43 -1.63 -1.77; Ru -3.22 -0.33 1.55"}, "moving_most_across_the_top": "the guest", "at_the_end": {"neighbours": {"Ru": {"count": 7, "shortest_Å": 2.57, "mean_Å": 2.72}, "Ta": {"count": 4, "shortest_Å": 2.8, "mean_Å": 3.01}}, "charge_e": 0.09, "volume_Å³": 14.1, "moment_μB": 0.0}, "jump_Å": 2.0, "neighbours_left_behind": 5, "other_atoms_that_moved_over_1_Å": [], "band": [[0.0, 0.0], [0.2, 0.04], [0.7, 0.21], [1.0, 0.25], [1.4, 0.19], [1.8, 0.07], [2.1, -0.04], [2.2, -0.14], [2.2, -0.3], [2.1, -0.46], [2.0, -0.49]], "moved_with_spin": false, "rise_in_the_cell's_pressure_from_start_to_top_GPa": -0.03, "estimated_change_at_a_relaxed_volume_eV": {"barrier": 0.0}}}, {"hop": 4, "cell": 3, "between_sites_of": "Ru", "barrier_eV": {"r²SCAN": 0.07, "PBEsol": 0.02, "RPBE": 0.02}, "end_over_start_eV": {"r²SCAN": -0.5, "PBEsol": -0.54, "RPBE": -0.49}, "substitution_energy_eV": {"r²SCAN": -0.57, "PBEsol": -0.55, "RPBE": -0.39}, "binding_to_the_vacancy_eV": {"r²SCAN": 0.29, "PBEsol": 0.33, "RPBE": 0.3}, "activation_over_the_host's_own_atom_eV": {"r²SCAN": -0.62, "PBEsol": -0.64, "RPBE": -0.62}, "barrier_of_the_host's_own_atom_eV": {"r²SCAN": 0.39, "PBEsol": 0.33, "RPBE": 0.33}, "vacancy's_formation_energy_with_no_guest_eV": {"r²SCAN": 1.48, "PBEsol": 1.52, "RPBE": 1.36}, "log10_of_the_hop's_rate_per_s": {"100 °C": {"r²SCAN": 12.0, "PBEsol": 12.6, "RPBE": 12.6, "spread": 0.6}, "400 °C": {"r²SCAN": 12.6, "PBEsol": 13.0, "RPBE": 13.0, "spread": 0.4}}, "in_r²SCAN": {"with_no_vacancy": {"distance_from_the_site_Å": 0.2, "neighbours": {"Ru": {"count": 6, "shortest_Å": 2.48, "mean_Å": 2.6}, "Ta": {"count": 5, "shortest_Å": 2.58, "mean_Å": 2.82}}, "charge_e": -0.04, "volume_Å³": 12.5, "moment_μB": 0.0}, "at_the_start": {"neighbours": {"Ru": {"count": 5, "shortest_Å": 2.46, "mean_Å": 2.61}, "Ta": {"count": 5, "shortest_Å": 2.62, "mean_Å": 2.83}}, "charge_e": -0.05, "volume_Å³": 13.5, "moment_μB": 0.0, "atoms_near": "Ru -1.61 -1.58 -0.96; Ru -0.98 1.76 1.46; Ru 2.45 -0.31 0.44; Ru 0.62 -2.50 0.25; Ta -0.64 1.29 -2.19; Ta 0.80 0.02 2.52; Ta 1.34 -1.48 -2.06; Ta -2.82 1.03 -0.13; Ta 1.24 2.75 0.04; Ru 1.95 1.08 -2.04"}, "at_the_top": {"neighbours": {"Ru": {"count": 5, "shortest_Å": 2.37, "mean_Å": 2.63}, "Ta": {"count": 5, "shortest_Å": 2.57, "mean_Å": 2.96}}, "charge_e": 0.03, "volume_Å³": 14.0, "moment_μB": 0.0, "atoms_near": "Ru -1.25 -1.23 -1.60; Ru -0.49 2.20 0.98; Ru 1.08 -2.22 -0.33; Ta 1.37 0.60 2.09; Ru 2.78 0.11 -0.07; Ta -0.12 1.58 -2.39; Ta -2.41 1.48 -0.57; Ru 0.21 -2.16 2.13; Ta -2.31 0.20 2.22; Ta 1.78 -1.01 -2.51"}, "moving_most_across_the_top": "the guest", "at_the_end": {"neighbours": {"Ru": {"count": 5, "shortest_Å": 2.51, "mean_Å": 2.63}, "Ta": {"count": 4, "shortest_Å": 2.76, "mean_Å": 2.81}}, "charge_e": -0.08, "volume_Å³": 14.3, "moment_μB": 0.0}, "jump_Å": 2.26, "neighbours_left_behind": 5, "other_atoms_that_moved_over_1_Å": [], "band": [[0.0, 0.0], [0.4, 0.06], [0.8, 0.12], [1.3, 0.0], [1.8, -0.24], [2.1, -0.45], [2.3, -0.5]], "moved_with_spin": false, "rise_in_the_cell's_pressure_from_start_to_top_GPa": -0.09, "estimated_change_at_a_relaxed_volume_eV": {"barrier": 0.0}}}], "run_times": ["r²SCAN relaxations and elastic bands in our DFT code, for a hop into a vacancy, 3 runs (99 atoms): 30 to 74 s each on one H200.", "searches for lower electronic states, and single points in r²SCAN, PBEsol and RPBE, in our DFT code, 6 runs (99 to 100 atoms): 44 to 164 s each on one H200.", "a search for paths on the learned potential PET-MAD-S 1.6, 4 runs (99 atoms): 210 to 591 s each on 4 vCPUs (AMD EPYC).", "r²SCAN relaxations and elastic bands in our DFT code, for a hop into a vacancy, 5 runs (99 atoms): 33 to 67 s each on one H100.", "searches for lower electronic states, and single points in r²SCAN, PBEsol and RPBE, in our DFT code, 9 runs (99 to 100 atoms): 46 to 171 s each on one H100.", "r²SCAN relaxations in our DFT code, of a guest on the host's site, 4 runs (100 atoms): 197 to 291 s each on 8 vCPUs (AMD EPYC 9755).", "r²SCAN relaxation of an element's crystal in our DFT code, 2 runs (2 to 4 atoms): 12 to 23 s each on 8 vCPUs (AMD EPYC).", "PBEsol relaxation of an element's crystal in our DFT code, 2 runs (2 to 4 atoms): 9 to 18 s each on 8 vCPUs (AMD EPYC).", "RPBE relaxation of an element's crystal in our DFT code, 2 runs (2 to 4 atoms): 8 to 18 s each on 8 vCPUs (AMD EPYC)."]}